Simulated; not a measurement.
{"formula": "BaPd2SnS4", "space_group": "I-42m", "property": "electric field gradients and quadrupole couplings", "method": {"name": "r²SCAN", "program": "dft", "known_error": "In our tests on 74 crystals, 83 quadrupole couplings of various elements lay typically 10% from the measured ones, and within 25% four times in five, though small ones can be far off."}, "notes": ["The gradients are for atoms at rest. Vzz is the tensor's principal value of largest size. A coupling is the size of eQVzz/h, for the isotope's tabulated quadrupole moment Q (Stone, IAEA, INDC(NDS)-0833, 2021).", "Spin–orbit coupling is left out, which can move the gradients at and beside Sn. In our tests it moved some heavy elements' by next to nothing, and Bi's in Bi₂Se₃ by over half."], "caution": "Some of these results are doubtful; see the notes after them.", "values": {"sites": {"Ba": {"Vzz_1e21_V_per_m2": -4.54, "asymmetry": 0.0, "isotope": "137Ba", "quadrupole_coupling_size_MHz": 25.9, "highest_NQR_line_MHz": 13.0}, "Pd": {"Vzz_1e21_V_per_m2": null}, "Sn": {"Vzz_1e21_V_per_m2": -3.73, "asymmetry": 0.0}, "S": {"Vzz_1e21_V_per_m2": -14.5, "asymmetry": 0.42, "Vzz_axis": "at 89° to its shortest bond (to Pd)", "isotope": "33S", "quadrupole_coupling_size_MHz": 24.3, "highest_NQR_line_MHz": 12.5}}}, "structure": {"cell": {"a": 6.691, "c": 8.183}, "sites": [["Ba", "2a", 0, 0, 0], ["Pd", "4d", 0, 0.5, 0.25], ["Sn", "2b", 0, 0, 0.5], ["S", "8i", 0.2032, 0.2032, 0.311]], "relaxed_in": "r²SCAN", "starting_structure": "a calculated one from the Alexandria database"}, "ground_state": {"method": "r²SCAN", "program": "dft", "energy_above_hull_meV_per_atom": 111, "magnetic_order": "none"}, "notes_on_the_results": {"notes": ["In 10²¹ V/m², Vzz comes out as −0.76 (asymmetry 0.00) at Pd. That isn't given as a value, since it's what is left of large parts that cancel, on which our codes have disagreed.", "By Löwdin's projections, S's p orbital along the axis of Vzz holds 1.73 electrons, and the two across it 1.44 each on average. These counts move charge from anions to cations, so they compare only between sites with like neighbours, and to about 0.03 electron. In our tests such counts followed large changes of a gradient, but not always those of about 10%.", "At Ba and Sn, a coarser mesh of k-points may change the gradient by up to a quarter, or by 0.04 × 10²¹ V/m² where it is small."]}, "run_times": {"this_property": ["r²SCAN single point with electric field gradients (8 atoms, 13×13×13 k-mesh): 16 s on 16 vCPUs (AMD EPYC).", "r²SCAN single point with electric field gradients (8 atoms, 10×10×10 k-mesh): 28 s on 4 vCPUs (AMD EPYC).", "r²SCAN single point (8 atoms, 8×8×8 k-mesh): 23 s on 4 vCPUs (AMD EPYC).", "Together these used 7.7 vCPU-minutes."]}}